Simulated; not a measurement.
{"formula": "K2CoNpO6", "space_group": "I4/mmm", "property": "relaxed structure and formation energy", "method": {"name": "r²SCAN+U (U = 2.3 eV on Co and 1 eV on Np)", "program": "dft", "known_error": "On 18 oxides and halides of Np and Pu in our tests, each left out of the fit of its elements' energies, it missed measured formation enthalpies by 0.04 eV per atom on average, but, partly against estimated enthalpies, it put some halides 0.05 to 0.27 too low."}, "notes": ["A learned potential took the relaxation's first steps, and DFT finished it. No distortion of lower symmetry was looked for, except any that an order of spins or orbitals brings, so the crystal may be unstable against one.", "The values with spin–orbit coupling rest on a further run, with no atom moved and the spins started along c. All the others leave it out.", "The hull is built from a list of measured and predicted phases of these elements, in the same method. Most of those were relaxed by a learned potential and then loosely by DFT, which in a few left the potential's cell as it was.", "The energies of the metals with a U, and of O₂, F₂ and Cl₂, each have a shift that is fitted to measured formation enthalpies.", "A label such as O1 counts that element's sites, in the structure's order.", "The formation energy is relative to bcc K, Co's fitted energy, Np's fitted energy and O₂'s fitted energy.", "Our list of phases has no other structure of this formula, so none was compared.", "The moments on neptunium are the spins alone, without the orbital moment, which opposes the spin and is usually as large or larger. The real moments on neptunium, and their order, may be quite different, or they may vanish.", "Neptunium has no stable isotope, so this crystal is radioactive.", "Its gap is called direct or indirect in the zone of the magnetic cell, which is twice as large as the crystal's primitive cell and folds its bands.", "The formation energy isn't corrected for spin–orbit coupling.", "In our tests on oxides, the gap in r²SCAN with a U missed measured ones by 0.5 eV on average, and was about as often too wide as too narrow.", "r²SCAN+U can choose the wrong magnetic order, or give one to a crystal that really has none."], "caution": "Some of these results are doubtful; see the notes after them.", "structure": {"cell": {"a": 5.584, "c": 9.385}, "sites": [["K", "4d", 0, 0.5, 0.25], ["Co", "2a", 0, 0, 0], ["Np", "2b", 0, 0, 0.5], ["O", "4e", 0, 0, 0.303], ["O", "8h", 0.2251, 0.2251, 0]], "relaxed_in": "r²SCAN+U (U = 2.3 eV on Co and 1 eV on Np)", "before_relaxation": {"source": "a calculated one from the Alexandria database", "space_group": "I4/mmm", "cell": {"a": 5.565, "c": 9.807}, "sites": [["K", "4d", 0, 0.5, 0.25], ["Co", "2a", 0, 0, 0], ["Np", "2b", 0, 0, 0.5], ["O", "4e", 0, 0, 0.3067], ["O", "8h", 0.2337, 0.2337, 0]]}}, "values": {"formation_energy_eV_per_atom": -2.062, "energy_above_hull_meV_per_atom": 117, "band_gap_eV": 0.82, "gap_is_direct": false, "least_direct_gap_eV": 1.01, "density_g_per_cm3": 5.34, "volume_Å3_per_atom": 14.63, "magnetic_order": "antiferromagnetic", "kind_of_order_is_decided_in_this_method": true, "net_moment_μB_per_formula_unit": 0.0, "band_gap_with_spin_orbit_eV": 0.81, "dimensions_of_bonding": 3, "is_polar": false, "nearest_neighbours_Å": {"Co–O": 1.78, "Np–O": 1.85, "K–O": 2.84}, "neighbours": {"K": "12 O (4 at 2.84 and 8 at 3.07 Å) [distorted KO₁₂ cuboctahedron]", "Co": "4 O at 1.78 Å [CoO₄ square]", "Np": "6 O (2 at 1.85 and 4 at 2.17 Å, the nearest two 180° apart) [NpO₆ octahedron, uneven bonds]", "O1": "1 Np at 1.85 Å and 4 K at 2.84 Å", "O2": "1 Co at 1.78 Å, 1 Np at 2.17 Å and 4 K at 3.07 Å"}, "shortest_distances_of_other_pairs_Å": {"K–Co": 3.65, "K–Np": 3.65, "K–K": 3.95, "Co–Np": 3.95}, "lowest_mixture_of_other_formulas": [{"formula": "KCo2O4", "space_group": "Pmmn", "share_of_atoms": 0.35, "formation_energy_eV_per_atom": -1.343, "structure_is_from": "the Materials Project"}, {"formula": "K2NpO4", "space_group": "I4/mmm", "share_of_atoms": 0.35, "formation_energy_eV_per_atom": -2.67, "structure_is_from": "the Materials Project"}, {"formula": "K2Np2O7", "space_group": "Imma", "share_of_atoms": 0.275, "formation_energy_eV_per_atom": -2.816, "structure_is_from": "Alexandria"}, {"formula": "O2", "share_of_atoms": 0.025}], "energy_above_that_mixture_meV_per_atom": 117}, "notes_on_the_results": {"notes": ["Through its 4 O, Co shares corners with 4 Np. Through its 6 O, Np shares corners with 4 Co. That count leaves out K.", "Occupations of the d and f shells' natural orbitals, out of 1 for each spin, with U = 2.3 eV on Co and 1 eV on Np: Co, majority 1.00 × 2, 0.99, 0.97, 0.66 and minority 0.96, 0.50, 0.31, 0.30, 0.28; Np, majority 1.00, 0.56, 0.25, 0.24, 0.17, 0.16, 0.09 and minority 0.49, 0.21 × 2, 0.14 × 2, 0.09, 0.00. These 5f orbitals are found without spin–orbit coupling, which would mix them, so the real states are combinations of them.", "The electrons with a U may settle in several states, and this is the lowest that a search found in this cell."]}, "run_times": {"relaxation_and_ground_state": ["The learned potential PET-OMat, first guess at the structure, which DFT may not use (10 atoms): 6 s on 4 vCPUs (AMD EPYC).", "r²SCAN+U single point, 15 runs: from 9 s (10 atoms, 75 k-points, light settings) to 99 s (20 atoms, 64 k-points, spin-polarised, light settings) on 4 vCPUs (Intel Xeon), summing to 8.7 min.", "r²SCAN+U single point, 3 runs (spin-polarised): from 7 s (10 atoms, 75 k-points) to 28 s (20 atoms, 64 k-points, light settings) on 16 vCPUs, summing to 61 s.", "r²SCAN+U search for the lowest filling of the orbitals, 2 runs (spin-polarised, light settings): 33 s (20 atoms, 8 k-points) and 85 s (10 atoms, 16 k-points) on 4 vCPUs (Intel Xeon).", "r²SCAN+U relaxation, 2 runs (spin-polarised, 7 steps): 20 s (10 atoms, 147 k-points) and 5.7 min (20 atoms, 128 k-points) on 16 vCPUs.", "r²SCAN+U single point with band energies, 3 runs (20 atoms, spin-polarised): from 21 s (128 k-points, bands at 30 k-points) to 71 s (128 k-points, bands at 102 k-points) on 16 vCPUs, summing to 2.0 min.", "r²SCAN+U+SOC single point with band energies (20 atoms, 48 k-points, bands at 12 k-points): 2.3 min on 16 vCPUs (Intel Xeon).", "Together these used 3.7 vCPU-hours."]}}